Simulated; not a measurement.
{"series": "Loss of an alkene from NEtMe in B(NEtMe)Z2, in the gas", "what_changes": "the ligand Z, which stays", "about": "These values are gathered from the members' own records, and the series may have further members that aren't given here. A pair of members is compared in the methods that have both. The methods disagree on it if two put it in opposite orders, each by more than any stated margin, and it's otherwise too close to tell if one is within that margin. Signs are counted likewise. A percentage is null where the mean size is within the margin. Agreement between methods doesn't show that they're right.", "quantities": [{"quantity": "the reaction's enthalpy at 298 K, in kJ/mol", "methods_and_checks": ["Single points, in Gaussian bases, on PBE0-D3(BJ) structures, with shared vibrational and spin–orbit terms. CCSD(T) is in a triple-zeta basis, with MP2's correction to quadruple zeta. A member may never have been made. The check that follows covers only the members that are marked as within it. On 16 measured enthalpies of reductive elimination (of H2, CH4, SiH4 or a halogen, mostly from groups 13 and 14), ωB97M-V is off by a mean of 11 kJ/mol (3.7%), and passes the marks that were set beforehand."], "members": [{"member": "BH2(NEtMe) (Z = H)", "ωB97M-V": 81.0, "PBE0-D3(BJ)": 93.9, "r²SCAN-D4": 85.5, "ωB97M(2)": 84.1, "CCSD(T)": 79.3}, {"member": "BMe2(NEtMe) (Z = Me)", "ωB97M-V": 73.4, "PBE0-D3(BJ)": 85.6, "r²SCAN-D4": 77.0, "ωB97M(2)": 76.3, "CCSD(T)": 71.8}, {"member": "BCl2(NEtMe) (Z = Cl)", "ωB97M-V": 78.8, "PBE0-D3(BJ)": 91.3, "r²SCAN-D4": 82.5, "ωB97M(2)": 82.3, "CCSD(T)": 77.8}, {"member": "B(NEtMe)3 (Z = NEtMe, ethylmethylamido)", "ωB97M-V": 76.2, "PBE0-D3(BJ)": 88.4, "r²SCAN-D4": 80.4, "ωB97M(2)": 78.6, "CCSD(T)": 73.5}], "agreement": {"margin": 4.0, "all methods": {"on_each_member's_sign": {"agree": 4, "disagree": 0}, "on_each_pair's_order": {"agree": 3, "disagree": 0, "too_close_to_tell": 3}}, "PBE0-D3(BJ) against ωB97M-V": {"on_each_member's_sign": {"agree": 4, "disagree": 0}, "on_each_pair's_order": {"agree": 3, "disagree": 0, "too_close_to_tell": 3}, "mean_difference": 12.4, "mean_absolute_difference_as_percent_of_the_mean_size": 16.1, "mean_absolute_difference_in_changes_between_members_as_percent_of_their_mean_size": 9.4}, "r²SCAN-D4 against ωB97M-V": {"on_each_member's_sign": {"agree": 4, "disagree": 0}, "on_each_pair's_order": {"agree": 3, "disagree": 0, "too_close_to_tell": 3}, "mean_difference": 4.0, "mean_absolute_difference_as_percent_of_the_mean_size": 5.2, "mean_absolute_difference_in_changes_between_members_as_percent_of_their_mean_size": 12.6}, "ωB97M(2) against ωB97M-V": {"on_each_member's_sign": {"agree": 4, "disagree": 0}, "on_each_pair's_order": {"agree": 3, "disagree": 0, "too_close_to_tell": 3}, "mean_difference": 2.97, "mean_absolute_difference_as_percent_of_the_mean_size": 3.8, "mean_absolute_difference_in_changes_between_members_as_percent_of_their_mean_size": 13.8}, "CCSD(T) against ωB97M-V": {"on_each_member's_sign": {"agree": 4, "disagree": 0}, "on_each_pair's_order": {"agree": 3, "disagree": 0, "too_close_to_tell": 3}, "mean_difference": -1.75, "mean_absolute_difference_as_percent_of_the_mean_size": 2.3, "mean_absolute_difference_in_changes_between_members_as_percent_of_their_mean_size": 20.5}}}, {"quantity": "the saddle point's enthalpy over the separate reactants at 298 K, in kJ/mol", "methods_and_checks": ["Single points, in Gaussian bases, on PBE0-D3(BJ) structures, with shared vibrational and spin–orbit terms. CCSD(T) is in a triple-zeta basis, with MP2's correction to quadruple zeta. A member may never have been made. The check that follows covers only the members that are marked as within it. A check on 9 measured activation energies (of β-hydride elimination from alkyls of B, Al and Ga, and of the decay of SiH4, Si2H6 and GeH4) missed its marks, as only 5 gave a saddle in PBE0. With ωB97M-V added for such saddles, 9 of the same cases give one, and ωB97M-V is off by a mean of 10 kJ/mol (6.3%), and most on Si2H6, whose saddle lies under its products. Its changes between like molecules are 83% off, and too few are clear for a verdict."], "members": [{"member": "BH2(NEtMe) (Z = H)", "ωB97M-V": 364.9, "PBE0-D3(BJ)": 356.0, "r²SCAN-D4": 340.3, "ωB97M(2)": 370.5, "CCSD(T)": 370.5}, {"member": "BMe2(NEtMe) (Z = Me)", "ωB97M-V": 338.4, "PBE0-D3(BJ)": 336.7, "r²SCAN-D4": 328.7, "ωB97M(2)": 343.5, "CCSD(T)": 343.6}, {"member": "BCl2(NEtMe) (Z = Cl)", "ωB97M-V": 343.8, "PBE0-D3(BJ)": 336.0, "r²SCAN-D4": 318.2, "ωB97M(2)": 348.6, "CCSD(T)": 349.0}, {"member": "B(NEtMe)3 (Z = NEtMe, ethylmethylamido)", "ωB97M-V": 290.0, "PBE0-D3(BJ)": 286.9, "r²SCAN-D4": 282.1, "ωB97M(2)": 291.0, "CCSD(T)": 289.2}], "agreement": {"margin": 4.0, "all methods": {"on_each_member's_sign": {"agree": 4, "disagree": 0}, "on_each_pair's_order": {"agree": 5, "disagree": 1}}, "PBE0-D3(BJ) against ωB97M-V": {"on_each_member's_sign": {"agree": 4, "disagree": 0}, "on_each_pair's_order": {"agree": 5, "disagree": 0, "too_close_to_tell": 1}, "mean_difference": -5.38, "mean_absolute_difference_as_percent_of_the_mean_size": 1.6, "mean_absolute_difference_in_changes_between_members_as_percent_of_their_mean_size": 11.4}, "r²SCAN-D4 against ωB97M-V": {"on_each_member's_sign": {"agree": 4, "disagree": 0}, "on_each_pair's_order": {"agree": 5, "disagree": 1}, "mean_difference": -16.9, "mean_absolute_difference_as_percent_of_the_mean_size": 5.1, "mean_absolute_difference_in_changes_between_members_as_percent_of_their_mean_size": 29.6}, "ωB97M(2) against ωB97M-V": {"on_each_member's_sign": {"agree": 4, "disagree": 0}, "on_each_pair's_order": {"agree": 6, "disagree": 0}, "mean_difference": 4.13, "mean_absolute_difference_as_percent_of_the_mean_size": 1.2, "mean_absolute_difference_in_changes_between_members_as_percent_of_their_mean_size": 6.1}, "CCSD(T) against ωB97M-V": {"on_each_member's_sign": {"agree": 4, "disagree": 0}, "on_each_pair's_order": {"agree": 6, "disagree": 0}, "mean_difference": 3.8, "mean_absolute_difference_as_percent_of_the_mean_size": 1.3, "mean_absolute_difference_in_changes_between_members_as_percent_of_their_mean_size": 8.3}}}]}